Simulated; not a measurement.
{"formula": "Sr6AgAu5", "space_group": "Cmmm", "property": "Mössbauer parameters", "of": {"nucleus": "197Au"}, "method": {"name": "r²SCAN", "program": "dft", "known_error": "In our tests on ten salts, and no alloy, its splittings missed the measured ones by 0.4 mm/s on average, and by as much where they were small."}, "notes": ["Spin–orbit coupling is left out, which can move the gradients at and beside Au. In our tests it moved some heavy elements' by next to nothing, and Bi's in Bi₂Se₃ by over half.", "The line was fitted to shifts from −1.47 to +2.45 mm/s, so one outside that range may be further off."], "caution": "Some of these results are doubtful; see the notes after them.", "structure": {"cell": {"a": 5.407, "b": 16.248, "c": 7.612}, "sites": [["Sr", "4k", 0, 0, 0.2552], ["Sr", "8n", 0, 0.3312, 0.2515], ["Ag", "2b", 0.5, 0, 0], ["Au", "2c", 0.5, 0, 0.5], ["Au", "4i", 0, 0.1616, 0], ["Au", "4j", 0, 0.1668, 0.5]], "relaxed_in": "r²SCAN", "starting_structure": "a calculated one from the Alexandria database"}, "values": {"sites": {"Au1": {"isomer_shift_mm_per_s": null, "quadrupole_splitting_mm_per_s": null}, "Au2": {"isomer_shift_mm_per_s": null, "quadrupole_splitting_mm_per_s": null}, "Au3": {"isomer_shift_mm_per_s": null, "quadrupole_splitting_mm_per_s": null}}}, "ground_state": {"method": "r²SCAN", "program": "dft", "energy_above_hull_meV_per_atom": 59, "magnetic_order": "none"}, "notes_on_the_results": {"notes": ["The parameters are for atoms at rest. They are calculated with harder PAW data than usual. Velocities are for the γ ray of 77.3 keV. A site's number counts its element's sites in the structure's order.", "At Au1 the isomer shift comes out as +6.75 mm/s.", "At Au1 the quadrupole splitting comes out as 0.29 mm/s in size. That isn't given as a value, since a coarser mesh of k-points changes it by 0.18 mm/s.", "At Au2 the isomer shift comes out as +6.81 mm/s.", "At Au2 the quadrupole splitting comes out as 0.07 mm/s in size. That isn't given as a value, since a coarser mesh of k-points changes it by 0.19 mm/s.", "At Au3 the isomer shift comes out as +6.98 mm/s.", "At Au3 the quadrupole splitting comes out as 0.08 mm/s in size. That isn't given as a value, since a coarser mesh of k-points changes it by 0.19 mm/s.", "The isomer shift is against a source in Pt, from the density at the nucleus by a straight line that is fitted to the measured shifts of 12 sites. It misses those by nearly a fifth of their range, so the shift isn't given as a value."]}, "run_times": {"this_property": ["r²SCAN single point with electric field gradients, 2 runs (12 atoms, 800 eV cutoff): 48 s (270 k-points) and 59 s (560 k-points) on 16 vCPUs (Intel Xeon)."]}}